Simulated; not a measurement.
{"formula": "Sc3VO7", "space_group": "C222_1", "property": "piezoelectric response", "method": {"name": "r²SCAN, from the Berry phases and stresses of strained cells, the Born charges and the vibrations at Γ, at 0 K", "program": "dft", "known_error": "In our tests of r²SCAN on three crystals like wurtzite, d₃₃ was 2 to 20% from the measured one, and a soft crystal's coefficients, or those whose electrons' and atoms' parts largely cancel, can be much further off."}, "notes": ["The remaining notes are on the crystal's structure and ground state.", "The gap in r²SCAN is typically 20 to 30% too narrow, by our tests."], "caution": "Some of these results are doubtful; see the notes after them.", "structure": {"cell": {"a": 7.125, "b": 9.779, "c": 6.895}, "sites": [["Sc", "4a", 0.0582, 0, 0], ["Sc", "8c", 0.2294, 0.2712, 0.7621], ["V", "4a", 0.5133, 0, 0], ["O", "4b", 0, 0.1265, 0.25], ["O", "4b", 0, 0.5685, 0.25], ["O", "4b", 0, 0.8539, 0.25], ["O", "8c", 0.1711, 0.3713, 0.0558], ["O", "8c", 0.2049, 0.3735, 0.4761]], "relaxed_in": "r²SCAN", "starting_structure": "a guess, made by putting other elements into a known structure and scaling its cell"}, "values": {"largest_longitudinal_e_C_per_m2": null, "largest_longitudinal_d_pC_per_N": null, "largest_shear_d_pC_per_N": null, "size_of_hydrostatic_d_pC_per_N": null, "largest_longitudinal_g_mV_m_per_N": null, "largest_thickness_coupling_k2_percent": null, "largest_shear_thickness_coupling_k2_percent": null, "largest_clamped_film_e31f_C_per_m2": null, "largest_harvesting_figure_GPa": null, "e_C_per_m2": null, "d_pC_per_N": null}, "ground_state": {"method": "r²SCAN", "program": "dft", "energy_above_hull_meV_per_atom": 70, "magnetic_order": "none"}, "notes_on_the_results": {"notes": ["No reliable coefficients were found. A vibration at Γ is imaginary, at 145i cm⁻¹, so in r²SCAN the crystal would distort, unless zero-point motion or heat holds it. The response to a strain is given only at a minimum. That vibration's kinetic energy is 81% V and 13% O. Moving the atoms along the vibration at 145i cm⁻¹ would lower the space group to P2_1."]}, "run_times": {"this_property": ["r²SCAN DFPT Γ-point phonons, permittivity and Born charges with their ground state (22 atoms, 60 k-points, further k-points of its own for the field's response): 76 s on 16 vCPUs (AMD EPYC)."]}}